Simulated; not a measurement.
{"formula": "BaSr2Y2Cu2PtO10", "space_group": "Cm", "property": "Bader charges", "method": {"name": "r²SCAN+U (U = 3 eV on Cu), with Bader's analysis of the density", "program": "our DFT code", "known_error": "In our tests on over 100 crystals, our DFT code's and VASP's mean charges of an element differed by 0.01 e in the median, and by about 0.3 e at most, in perchlorates, where our DFT code's match a calculation with all the electrons."}, "notes": ["Sites are numbered by element in the order of the structure's list, and are given only where an element's atoms differ by 0.05 e or more.", "A Bader charge is not an oxidation state: in a salt it's usually smaller, and in an alloy it also counts how the atoms share the space.", "Our own script averages the atoms' charges, and gives any maximum of the density on a bond between two like atoms of a non-metal or metalloid to those atoms.", "The values leave out spin–orbit coupling.", "The remaining notes are on the crystal's structure and ground state.", "In our tests on ten oxides and oxychlorides of divalent Cu, the gap in r²SCAN with a U missed measured ones by 0.4 eV on average, and was from 1.0 too narrow to 0.4 too wide.", "r²SCAN+U can choose the wrong magnetic order, or give one to a crystal that really has none.", "Where Cu is beyond divalent, the gap and the moments can be false: r²SCAN with a U gave both to LaCuO₃, whose films are paramagnetic metals (Wang et al., arXiv:2504.07369, 2025)."], "structure": {"cell": {"a": 12.302, "b": 5.689, "c": 7.354, "beta": 105.55}, "sites": [["Ba", "2a", -0.0007, 0, 0.0002], ["Sr", "2a", 0.1497, 0, 0.5273], ["Sr", "2a", 0.2972, 0, 0.0517], ["Y", "2a", 0.4593, 0, 0.6548], ["Y", "2a", 0.8387, 0, 0.4004], ["Cu", "2a", 0.5621, 0, 0.3276], ["Cu", "2a", 0.7362, 0, 0.7272], ["Pt", "2a", 0.648, 0, 0.0281], ["O", "2a", 0.4772, 0, 0.9825], ["O", "2a", 0.8149, 0, 0.0724], ["O", "4b", 0.1323, 0.2699, 0.8114], ["O", "4b", 0.1697, 0.2703, 0.2459], ["O", "4b", 0.3245, 0.2634, 0.6462], ["O", "4b", 0.4739, 0.2362, 0.4076]], "relaxed_in": "r²SCAN+U (U = 3 eV on Cu)", "starting_structure": "a calculated one from the Materials Project"}, "values": {"mean_charges_e": {"Ba": 1.57, "Sr": 1.63, "Y": 2.2, "Cu": 1.06, "Pt": 1.44, "O": -1.28}, "charges_of_unlike_sites_e": {"O1": -1.27, "O2": -1.24, "O3": -1.2, "O4": -1.2, "O5": -1.37, "O6": -1.37}, "mean_basin_volumes_Å3": {"Ba": 22.6, "Sr": 16.8, "Y": 12.2, "Cu": 10.3, "Pt": 11.8, "O": 13.5}}, "ground_state": {"method": "r²SCAN+U", "program": "our DFT code", "energy_above_hull_meV_per_atom": 14, "magnetic_order": "ferrimagnetic"}, "notes_on_the_results": {"notes": ["The remaining notes are on the crystal's structure and ground state.", "Its opposed Cu moments are equal, as in an antiferromagnet, and it counts as ferrimagnetic only because no symmetry relates their sites."]}, "run_times": {"this_property": ["Our DFT code, r²SCAN+U single point with Bader charges (18 atoms, 240 k-points, spin-polarised): 91 s on 16 vCPUs (Intel Xeon)."]}}